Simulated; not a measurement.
{"series": "Core levels of the products of the adsorption of the carboxylic acids, RCOOH, on hydroxylated monoclinic HfO₂(-111), with 2.3 terminal OH and 2.3 bridging OH per nm²", "what_changes": "the group R", "about": "These values are gathered from the members' own records, and the series may have further members that aren't given here. A pair of members is compared in the methods that have both. The methods disagree on it if two put it in opposite orders, each by more than any stated margin, and it's otherwise too close to tell if one is within that margin. Signs are counted likewise. A percentage is null where the mean size is within the margin. Agreement between methods doesn't show that they're right.", "quantities": [{"quantity": "O 1s binding energy from the clean face's vacuum level, in eV", "methods_and_checks": ["Plane-wave PAW DFT in VASP 6.6.1, as the difference of total energies with and without a core hole, corrected on a surface for the hole's periodic images. Each functional takes the same structure, which r²SCAN+rVV10 in our DFT code relaxed, mostly from a learned potential's proposal. Each element's binding energies are tied to one measured line, so the functionals' agreement on their size shows little, and it's their changes between members that test them. The runs have a frozen core, and on our test molecules r²SCAN's 2p shifts of Al, Si, P and S were on average 6 to 7% larger than all-electron PySCF's, by up to 0.6 eV, and some metals' were off by as large a share or more. A small shift whose initial- and final-state parts nearly cancel can be off by a larger one. A member with unlike atoms of an element gives the sort that its note names. Unless the quantity names an element, that atom can be of another element from one member to the next, as the one that binds comes first. Outside metals each face has its own zero, its vacuum level, so a change of binding energy between faces includes that of their potentials, and spectra wouldn't show it as it stands. Members can differ in their site and coverage, and their own records have the known errors."], "members": [{"member": "HCOOH", "note": "1s of O in CHO2, bonded to C, and to Hf of the surface; its sort is unchecked against measurements", "r²SCAN": 537.49, "HSE06": 537.46, "PBEsol": 537.5}, {"member": "AcOH", "note": "1s of O in C2H3O2, bonded to C, and to Hf of the surface; its sort is unchecked against measurements", "r²SCAN": 537.22, "HSE06": 537.21, "PBEsol": 537.24}, {"member": "EtCOOH", "note": "1s of O in C3H5O2, bonded to C, and to Hf of the surface; its sort is unchecked against measurements", "r²SCAN": 537.12, "HSE06": 537.1, "PBEsol": 537.14}, {"member": "tBuCOOH", "note": "1s of O in C5H9O2, bonded to C, and to Hf of the surface; its sort is unchecked against measurements", "r²SCAN": 537.1, "HSE06": 537.08, "PBEsol": 537.13}, {"member": "CF3COOH", "note": "1s of O in C2F3O2, bonded to C, and to Hf of the surface; its sort is unchecked against measurements", "r²SCAN": 537.7, "HSE06": 537.69, "PBEsol": 537.66}], "agreement": {"margin": 0.1, "all methods": {"on_each_member's_sign": {"agree": 5, "disagree": 0}, "on_each_pair's_order": {"agree": 8, "disagree": 0, "too_close_to_tell": 2}}, "HSE06 against r²SCAN": {"on_each_member's_sign": {"agree": 5, "disagree": 0}, "on_each_pair's_order": {"agree": 8, "disagree": 0, "too_close_to_tell": 2}, "mean_difference": -0.018, "mean_absolute_difference_as_percent_of_the_mean_size": 0.0, "mean_absolute_difference_in_changes_between_members_as_percent_of_their_mean_size": 3.2}, "PBEsol against r²SCAN": {"on_each_member's_sign": {"agree": 5, "disagree": 0}, "on_each_pair's_order": {"agree": 8, "disagree": 0, "too_close_to_tell": 2}, "mean_difference": 0.008, "mean_absolute_difference_as_percent_of_the_mean_size": 0.0, "mean_absolute_difference_in_changes_between_members_as_percent_of_their_mean_size": 9.6}}}, {"quantity": "shift of the named atom's line from the free molecule's, in eV", "methods_and_checks": ["Plane-wave PAW DFT in VASP 6.6.1, as the difference of total energies with and without a core hole, corrected on a surface for the hole's periodic images. Each functional takes the same structure, which r²SCAN+rVV10 in our DFT code relaxed, mostly from a learned potential's proposal. Each element's binding energies are tied to one measured line, so the functionals' agreement on their size shows little, and it's their changes between members that test them. The runs have a frozen core, and on our test molecules r²SCAN's 2p shifts of Al, Si, P and S were on average 6 to 7% larger than all-electron PySCF's, by up to 0.6 eV, and some metals' were off by as large a share or more. A small shift whose initial- and final-state parts nearly cancel can be off by a larger one. A member with unlike atoms of an element gives the sort that its note names. Unless the quantity names an element, that atom can be of another element from one member to the next, as the one that binds comes first. Outside metals each face has its own zero, its vacuum level, so a change of binding energy between faces includes that of their potentials, and spectra wouldn't show it as it stands. Members can differ in their site and coverage, and their own records have the known errors."], "members": [{"member": "HCOOH", "note": "1s of O in CHO2, bonded to C, and to Hf of the surface; counted from free HCOOH's O bonded to C; its sort is unchecked against measurements", "r²SCAN": -1.39, "HSE06": -1.41, "PBEsol": -1.46}, {"member": "AcOH", "note": "1s of O in C2H3O2, bonded to C, and to Hf of the surface; counted from free AcOH's O bonded to C; its sort is unchecked against measurements", "r²SCAN": -0.96, "HSE06": -0.99, "PBEsol": -1.02}, {"member": "EtCOOH", "note": "1s of O in C3H5O2, bonded to C, and to Hf of the surface; counted from free EtCOOH's O bonded to C; its sort is unchecked against measurements", "r²SCAN": -0.94, "HSE06": -0.96, "PBEsol": -0.99}, {"member": "tBuCOOH", "note": "1s of O in C5H9O2, bonded to C, and to Hf of the surface; counted from free tBuCOOH's O bonded to C; its sort is unchecked against measurements", "r²SCAN": -0.74, "HSE06": -0.77, "PBEsol": -0.79}, {"member": "CF3COOH", "note": "1s of O in C2F3O2, bonded to C, and to Hf of the surface; counted from free CF3COOH's O bonded to C; its sort is unchecked against measurements", "r²SCAN": -1.77, "HSE06": -1.8, "PBEsol": -1.82}], "agreement": {"margin": 0.1, "all methods": {"on_each_member's_sign": {"agree": 5, "disagree": 0}, "on_each_pair's_order": {"agree": 9, "disagree": 0, "too_close_to_tell": 1}}, "HSE06 against r²SCAN": {"on_each_member's_sign": {"agree": 5, "disagree": 0}, "on_each_pair's_order": {"agree": 9, "disagree": 0, "too_close_to_tell": 1}, "mean_difference": -0.026, "mean_absolute_difference_as_percent_of_the_mean_size": 2.2, "mean_absolute_difference_in_changes_between_members_as_percent_of_their_mean_size": 1.2}, "PBEsol against r²SCAN": {"on_each_member's_sign": {"agree": 5, "disagree": 0}, "on_each_pair's_order": {"agree": 9, "disagree": 0, "too_close_to_tell": 1}, "mean_difference": -0.056, "mean_absolute_difference_as_percent_of_the_mean_size": 4.8, "mean_absolute_difference_in_changes_between_members_as_percent_of_their_mean_size": 2.0}}}, {"quantity": "C 1s binding energy from the clean face's vacuum level, in eV", "methods_and_checks": ["Plane-wave PAW DFT in VASP 6.6.1, as the difference of total energies with and without a core hole, corrected on a surface for the hole's periodic images. Each functional takes the same structure, which r²SCAN+rVV10 in our DFT code relaxed, mostly from a learned potential's proposal. Each element's binding energies are tied to one measured line, so the functionals' agreement on their size shows little, and it's their changes between members that test them. The runs have a frozen core, and on our test molecules r²SCAN's 2p shifts of Al, Si, P and S were on average 6 to 7% larger than all-electron PySCF's, by up to 0.6 eV, and some metals' were off by as large a share or more. A small shift whose initial- and final-state parts nearly cancel can be off by a larger one. A member with unlike atoms of an element gives the sort that its note names. Unless the quantity names an element, that atom can be of another element from one member to the next, as the one that binds comes first. Outside metals each face has its own zero, its vacuum level, so a change of binding energy between faces includes that of their potentials, and spectra wouldn't show it as it stands. Members can differ in their site and coverage, and their own records have the known errors."], "members": [{"member": "HCOOH", "note": "1s of C in CHO2, bonded to H and 2 O; its own record has a doubt; its sort is unchecked against measurements. Its energy was slow to settle, probably as electrons drifted into a level that the hole pulls down, so every functional's value may include some or all of that transfer.", "r²SCAN": 293.92, "HSE06": 294.25, "PBEsol": 293.68}, {"member": "AcOH", "note": "1s of C in C2H3O2, bonded to 2 O and C; its own record has a doubt; its sort is unchecked against measurements. Its energy was slow to settle, probably as electrons drifted into a level that the hole pulls down, so every functional's value may include some or all of that transfer.", "r²SCAN": 293.95, "HSE06": 294.27, "PBEsol": 293.76}, {"member": "EtCOOH", "note": "1s of C in C3H5O2, bonded to 2 O and C; its own record has a doubt; its sort is unchecked against measurements. Its energy was slow to settle, probably as electrons drifted into a level that the hole pulls down, so every functional's value may include some or all of that transfer.", "HSE06": 294.07, "PBEsol": 293.58}, {"member": "tBuCOOH", "note": "1s of C in C5H9O2, bonded to 2 O and C; its own record has a doubt; its sort is unchecked against measurements. Its energy was slow to settle, probably as electrons drifted into a level that the hole pulls down, so every functional's value may include some or all of that transfer.", "HSE06": 293.85, "PBEsol": 293.37}, {"member": "CF3COOH", "note": "1s of C in C2F3O2, bonded to 2 O and C; its own record has a doubt; its sort is unchecked against measurements. Its energy was slow to settle, probably as electrons drifted into a level that the hole pulls down, so every functional's value may include some or all of that transfer.", "r²SCAN": 294.29, "HSE06": 294.68, "PBEsol": 294.05}]}, {"quantity": "shift from the substrate's own line, of a surface atom that the species has changed, in eV", "methods_and_checks": ["Plane-wave PAW DFT in VASP 6.6.1, as the difference of total energies with and without a core hole, corrected on a surface for the hole's periodic images. Each functional takes the same structure, which r²SCAN+rVV10 in our DFT code relaxed, mostly from a learned potential's proposal. Each element's binding energies are tied to one measured line, so the functionals' agreement on their size shows little, and it's their changes between members that test them. The runs have a frozen core, and on our test molecules r²SCAN's 2p shifts of Al, Si, P and S were on average 6 to 7% larger than all-electron PySCF's, by up to 0.6 eV, and some metals' were off by as large a share or more. A small shift whose initial- and final-state parts nearly cancel can be off by a larger one. A member with unlike atoms of an element gives the sort that its note names. Unless the quantity names an element, that atom can be of another element from one member to the next, as the one that binds comes first. Outside metals each face has its own zero, its vacuum level, so a change of binding energy between faces includes that of their potentials, and spectra wouldn't show it as it stands. Members can differ in their site and coverage, and their own records have the known errors."], "members": [{"member": "HCOOH", "note": "4f7/2 of surface Hf bonded to 6 O, and to O of the species; its sort is unchecked against measurements", "r²SCAN": 0.16, "HSE06": 0.17, "PBEsol": 0.15}, {"member": "AcOH", "note": "4f7/2 of surface Hf bonded to 6 O, and to O of the species; its sort is unchecked against measurements", "r²SCAN": 0.12, "HSE06": 0.14, "PBEsol": 0.12}, {"member": "EtCOOH", "note": "4f7/2 of surface Hf bonded to 6 O, and to O of the species; its sort is unchecked against measurements", "r²SCAN": 0.12, "HSE06": 0.14, "PBEsol": 0.11}, {"member": "tBuCOOH", "note": "4f7/2 of surface Hf bonded to 6 O, and to O of the species; its sort is unchecked against measurements", "r²SCAN": 0.11, "HSE06": 0.12, "PBEsol": 0.1}, {"member": "CF3COOH", "note": "4f7/2 of surface Hf bonded to 6 O, and to O of the species; its sort is unchecked against measurements", "r²SCAN": 0.16, "HSE06": 0.17, "PBEsol": 0.14}], "agreement": {"margin": 0.1, "all methods": {"on_each_member's_sign": {"agree": 4, "disagree": 0, "too_close_to_tell": 1}, "on_each_pair's_order": {"agree": 0, "disagree": 0, "too_close_to_tell": 10}}, "HSE06 against r²SCAN": {"on_each_member's_sign": {"agree": 5, "disagree": 0}, "on_each_pair's_order": {"agree": 0, "disagree": 0, "too_close_to_tell": 10}, "mean_difference": 0.014, "mean_absolute_difference_as_percent_of_the_mean_size": 10.4, "mean_absolute_difference_in_changes_between_members_as_percent_of_their_mean_size": null}, "PBEsol against r²SCAN": {"on_each_member's_sign": {"agree": 4, "disagree": 0, "too_close_to_tell": 1}, "on_each_pair's_order": {"agree": 0, "disagree": 0, "too_close_to_tell": 10}, "mean_difference": -0.01, "mean_absolute_difference_as_percent_of_the_mean_size": 7.5, "mean_absolute_difference_in_changes_between_members_as_percent_of_their_mean_size": null}}}]}